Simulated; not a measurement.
{"step": "Ru(cymene)(chd)* → Ru(cyclo[C(C(CH3)2)CHCHC(CH3)CHCH])(chd)* + H*", "abbreviations": {"cymene": "p-cymene, C10H14", "chd": "1,3-cyclohexadiene, C6H8"}, "face": "Ru(10-11)", "about": "Part of a network of reactions for the thermal atomic layer deposition of Ru on itself. The slab was cut from the crystal at rev-vdW-DF2's lattice (a = 2.711, c = 4.276 Å), and is 6.5 Å thick, with its lowest 50% of atoms held. In rev-vdW-DF2 its surface energy is 10% above that of the lowest face that was tried, (0001). In rev-vdW-DF2's tests of this slab with Cl, CO and an adatom, a finer k-mesh than the energies' moved an energy of adsorption by up to 0.02 eV (1.0%), a wider cell (where the site was the same) by 0.008 eV (0.4%), and more held layers by 0.09 eV (4.8%), where the percentages are of those energies' mean size.", "method": "Plane-wave PAW DFT in our DFT code. rev-vdW-DF2 made the structures and vibrations, from starts that learned potentials proposed, and r²SCAN+rVV10, optB88-vdW and RPBE are single points on those structures. optB88-vdW is close kin to rev-vdW-DF2, so their agreement shows little, and RPBE has no dispersion, so it binds large fragments too weakly. A star marks what is adsorbed. Each fragment is alone in its cell on a clean face, where a film that grows is crowded and rough. Energies are electronic, with no zero-point energy unless they say so. The slab is Ru96, with its lowest 48 atoms held, in a cell of 1.59 nm² by 27.5 Å, with a dipole correction. Its k-mesh is 2×2 shifted for structures and 2×2 shifted for energies, which are extrapolated from a Gaussian smearing of 0.2 eV. Each energy had a search for lower electronic states. rev-vdW-DF2's also tested for a magnet, and the other methods have spin only where it found one. Wavenumbers are with the slab held still, so by the reduced mass the stretch of a bond to one of its atoms is too low, by up to about half where that atom is much the lighter. Reactants and products are each at their lowest found, and apart, from runs that aren't among those timed here. For a metal complex that any cycle doses, a whole silane, H2, O2, O3 and N2O, that is only among the forms in which it lands from the gas. Free molecules and solids were relaxed in rev-vdW-DF2 too, in cells and meshes of their own, and each method has one cutoff for them and the slab. Atoms count as bonded within 1.22 times the sum of their covalent radii plus 0.1 Å, and hollows of different stacking aren't told apart.", "search": "The learned potential PET-MAD began 18 scans and 40 guesses with the bonds half made, and refined the lowest, which it also tried at 24 other places. Another learned potential climbed from 32 copies of the lowest tops. DFT tried 4 of the lowest paths, and a lower one may exist. Moves between sites and conformers are taken to be faster than the step. One calculator jumped between all these structures, which is the likely cause of any warning on its trajectory's energy.", "known_errors": ["Against 15 barriers of small molecules on Ru, Rh, Ir and NiAl, derived from measurements (three are those of functionals that match molecular beams, one of them RPBE), the mean absolute error was 0.41 eV (46% of the mean size) in rev-vdW-DF2, 0.50 (55%) in r²SCAN+rVV10, 0.35 (39%) in optB88-vdW and 0.16 (18%) in RPBE. On average rev-vdW-DF2 put the 7 from the gas 0.56 eV (77%) too low, the 5 splittings on the surface 0.29 eV (31%) too low and the 3 recombinations 0.28 eV (22%) too high. In rev-vdW-DF2, 29 differences between them of over 0.2 eV (0.87 on average) were 58% off, and 86% had the right sign. So rev-vdW-DF2 missed our pass mark (0.2 eV and 25%, with differences under 50% off and 85% right in sign). RPBE met it. Trends between faces are barely tested. No measured case had a halogen, a precursor or a large ligand, or was on Mo or a silicide.", "In all 26 whole reactions that were checked against tabulated enthalpies (of metal halides, carbonyls and RuO₄), all four methods put the way from the gaseous precursor to the film too far uphill, by a mean 1.6 to 1.9 eV a molecule (47% to 57% of the mean size). Their spread doesn't show this error, and how it's shared among the steps is unknown.", "A random 162 steps were searched again on PET-MAD alone, about three times as hard and from another seed. In rev-vdW-DF2 its top was over 0.1 eV lower (about 14% of a typical barrier) in 24, and that much higher in 11. Only 10 of the lower ones were converged saddles that lead to the products, and those were at most 0.5 eV lower.", "As a test of the program alone, VASP made r²SCAN+rVV10 single points on the same structures for 1099 steps of smaller fragments without spin. Its barriers differed from our DFT code's by a mean 0.004 eV (0.6% of their mean size), and by at most 0.03."], "outcome": "The top is a saddle that was converged on DFT's forces, with a negative curvature along its mode. DFT relaxations from its two sides gave the structures before and after it. Those could stop at 0.05 eV/Å, so either may be a shelf and no true minimum.", "top_above_the_reactants_eV": {"rev-vdW-DF2": 0.3, "r²SCAN+rVV10": 0.27, "optB88-vdW": 0.4, "RPBE": 0.53, "range": "0.26 eV, 69% of their mean size (0.13 eV without RPBE)"}, "top_above_the_free_molecule_eV": {"rev-vdW-DF2": -1.69, "r²SCAN+rVV10": -2.23, "optB88-vdW": -1.54, "RPBE": 1.34, "range": "3.57 eV, 210% of their mean size (0.69 eV without RPBE)", "signs": "differ, but only by RPBE's"}, "reaction_energy_eV": {"rev-vdW-DF2": -3.59, "r²SCAN+rVV10": -3.94, "optB88-vdW": -3.42, "RPBE": -2.31, "range": "1.63 eV, 49% of their mean size (0.52 eV without RPBE)", "signs": "agree"}, "rates": {"about": "By transition-state theory, at kT/h over the highest in free energy of the top and the two sides, with no tunnelling, diffusion or count of equivalent paths. Where two fragments meet, a constant is per site, and is to be multiplied by both coverages. The adsorbate's atoms vibrate harmonically on a rigid slab, with imaginary modes and those under 50 cm⁻¹ raised to that, which understates the entropy of what is loosely bound.", "°C": [200, 300, 400], "forward": {"rev-vdW-DF2_zero_point_change_to_the_top_eV": -0.14, "rev-vdW-DF2_prefactor_over_the_top_at_300_°C_per_s": "5.4e+12", "log10_rate_constant_per_s": {"rev-vdW-DF2": [11.0, 11.4, 11.6], "r²SCAN+rVV10": [11.3, 11.6, 11.8], "optB88-vdW": [9.9, 10.5, 10.9], "RPBE": [8.5, 9.3, 9.9], "range": [2.8, 2.3, 1.9], "range_without_RPBE": [1.4, 1.1, 0.9]}}, "backward": {"rev-vdW-DF2_zero_point_change_to_the_top_eV": 0.04, "rev-vdW-DF2_prefactor_over_the_top_at_300_°C_per_s": "1.5e+14", "log10_rate_constant_per_s": {"rev-vdW-DF2": [-27.8, -20.4, -15.2], "r²SCAN+rVV10": [-31.2, -23.3, -17.6], "optB88-vdW": [-27.0, -19.7, -14.6], "RPBE": [-16.6, -11.2, -7.3], "range": [14.6, 12.1, 10.3], "range_without_RPBE": [4.2, 3.6, 3.0]}}, "from_the_gas": {"about": "Of an ideal gas that is trapped at every collision, and then either leaves or takes this step, on 15 sites a nm².", "collisions_per_site_and_s_at_10_Pa": [4500.0, 4100.0, 3800.0], "log10_chance_per_collision": {"rev-vdW-DF2": [0.0, 0.0, 0.0], "r²SCAN+rVV10": [0.0, 0.0, 0.0], "optB88-vdW": [0.0, 0.0, 0.0], "RPBE": [-18.3, -16.1, -14.5], "range": [18.3, 16.1, 14.5], "range_without_RPBE": [0.0, 0.0, 0.0]}}}, "in_rev-vdW-DF2": {"apart": {"Ru(cymene)(chd)*": "C to 1 Ru (×4); H to 1 Ru", "Ru(cyclo[C(C(CH3)2)CHCHC(CH3)CHCH])(chd)*": "Ru to 5 Ru; C to 1 Ru (×8)", "H*": "H to 3 Ru"}, "along_the_path": {"before": {"eV_against_the_top_on_the_structures_mesh": -0.3, "parting_C12–H13_Å": 1.15, "bonded": "C to 1 Ru (×4); H to 1 Ru"}, "top": {"eV_against_the_top_on_the_structures_mesh": 0.0, "parting_C12–H13_Å": 1.45, "bonded": "C to 1 Ru (×5); H to 1 Ru"}, "after": {"eV_against_the_top_on_the_structures_mesh": -0.73, "parting_C12–H13_Å": 2.68, "bonded": "C to 1 Ru (×5); H to 3 Ru"}}, "at_the_top": {"bonds_to_the_slab_Å": {"C6–Ru(s)": [2.23], "C7–Ru(s)": [2.4], "C9–Ru(s)": [2.21], "C12–Ru(s)": [2.44], "H13–Ru(s)": [1.7], "C22–Ru(s)": [2.24]}, "own_bonds_Å": {"Ru1–C6": 2.32, "C2–C6": 1.52, "Ru1–C7": 2.35, "C6–C7": 1.47, "Ru1–C9": 2.25, "C7–C9": 1.48, "Ru1–C11": 2.25, "C9–C11": 1.47, "C11–C12": 1.5, "C12–C14": 1.53, "C12–C18": 1.53, "Ru1–C22": 2.31, "C11–C22": 1.47, "Ru1–C24": 2.24, "C6–C24": 1.46, "C22–C24": 1.46, "Ru1–C26": 2.12, "Ru1–C28": 2.12, "C26–C28": 1.43, "Ru1–C30": 2.14, "C28–C30": 1.44, "C30–C32": 1.52, "C32–C35": 1.54, "Ru1–C38": 2.17, "C26–C38": 1.43, "C35–C38": 1.52}, "bader_charge_e": -0.26, "bader_charges_e": {"Ru1": 0.62, "C2": 0.03, "C6": -0.14, "C7": -0.16, "C9": -0.22, "C11": -0.08, "C12": -0.05, "C14": 0.02, "C18": 0.01, "C22": -0.17, "C24": -0.15, "C26": -0.11, "C28": -0.11, "C30": -0.1, "C32": 0.06, "C35": 0.06, "C38": -0.1}, "work_function_eV": {"clean": 5.2, "with_it": 4.02}, "d_band_centre_of_the_bonded_atoms_when_clean_eV": -1.38, "largest_move_of_a_slab_atom_Å": 0.12, "wavenumbers_cm-1": "828i 31 37 48 61 71 92 107 131 150 158 171 183 200 218 238 243 257 272 278 296 326 345 366 373 392 415 416 445 453 462 483 514 534 555 567 614 629 633 713 757 778 788 813 830 836 843 844 856 861 883 911 914 918 928 979 982 984 995 1007 1012 1032 1047 1050 1082 1094 1121 1124 1127 1159 1208 1215 1218 1242 1255 1256 1296 1310 1331 1332 1334 1353 1369 1379 1382 1383 1401 1408 1411 1414 1421 1433 1435 1439 1453 1777 2702 2825 2848 2898 2912 2942 2943 2956 2960 2965 3004 3006 3015 3017 3023 3028 3029 3058 3071 3084 3091", "structure_Å": "Ru1 0.00 0.00 3.90; C2 2.68 1.40 2.78; H3 3.55 0.73 2.78; H4 2.51 1.77 3.80; H5 2.93 2.30 2.17; C6 1.46 0.68 2.23; C7 1.38 -0.78 2.16; H8 2.26 -1.36 2.43; C9 0.08 -1.50 2.21; H10 0.10 -2.53 2.56; C11 -1.19 -0.76 2.15; C12 -2.51 -1.47 2.26; H13 -3.31 -2.03 1.19; C14 -2.39 -2.83 2.95; H15 -1.75 -3.54 2.38; H16 -1.96 -2.72 3.96; H17 -3.38 -3.30 3.03; C18 -3.61 -0.63 2.90; H19 -4.55 -1.21 2.94; H20 -3.33 -0.35 3.93; H21 -3.82 0.30 2.34; C22 -1.10 0.69 1.99; H23 -2.00 1.29 2.18; C24 0.18 1.38 2.14; H25 0.16 2.47 2.28; C26 -1.03 0.63 5.64; H27 -2.06 0.99 5.59; C28 -0.72 -0.76 5.75; H29 -1.50 -1.52 5.80; C30 0.68 -1.07 5.62; H31 0.94 -2.13 5.49; C32 1.73 -0.25 6.35; H33 1.85 -0.62 7.38; H34 2.70 -0.40 5.86; C35 1.35 1.25 6.34; H36 2.19 1.86 5.96; H37 1.15 1.61 7.36; C38 0.12 1.48 5.48; H39 -0.08 2.52 5.20; Ru(s) 1.88 0.30 0.08; Ru(s) 0.15 -1.84 0.04; Ru(s) -2.50 -1.41 -0.17; Ru(s) -0.79 0.73 -0.23"}}, "notes": ["Ru(cymene)(chd)* is taken as it lands from the gas, with no full bond from its Ru to the slab. A form with one may be much lower, and may be the one in which it lands on another face.", "Whatever has over nine atoms other than H is in a wider cell than the rest. Each energy is taken against its own cell's clean slab.", "In RPBE the reactant lies above the free molecule at this structure, so that method's rates here mean little."], "doubts": ["Some of these results are doubtful; see the notes after them."], "notes_on_the_results": {"doubts": ["Ru(cyclo[C(C(CH3)2)CHCHC(CH3)CHCH])(chd)* has a ring that lies on the slab, and holds its Ru by only one carbon, so it's well on the way to splitting."]}, "run_times": ["a search for a fragment's poses with the learned potential PET-MAD (135 atoms): 1,591 s on 16 vCPUs (AMD EPYC).", "a search for a step's saddles with the learned potential PET-MAD (135 atoms): 1,346 s on 16 vCPUs (Intel Xeon).", "rev-vdW-DF2 search for a saddle and its ends in our DFT code, with the learned potential PET-MAD choosing the steps, 2 runs (135 atoms): 1,442 to 2,468 s each on 16 vCPUs (AMD EPYC, Intel Xeon).", "rev-vdW-DF2 relaxation of a slab in our DFT code (96 atoms): 107 s on 16 vCPUs (Intel Xeon).", "rev-vdW-DF2 single point on a slab in our DFT code, with a search for lower electronic states, 3 runs (96 to 135 atoms): 41 to 671 s each on 16 vCPUs (AMD EPYC).", "r²SCAN+rVV10 single point on a slab in our DFT code, with a search for lower electronic states, 2 runs (96 to 135 atoms): 284 to 298 s each on 16 vCPUs (AMD EPYC).", "optB88-vdW single point on a slab in our DFT code, with a search for lower electronic states, 2 runs (96 to 135 atoms): 58 to 121 s each on 16 vCPUs (AMD EPYC, Intel Xeon).", "RPBE single point on a slab in our DFT code, with a search for lower electronic states, 2 runs (96 to 135 atoms): 48 to 71 s each on 16 vCPUs (AMD EPYC).", "searches for saddles and their ends with a learned potential, and not DFT (135 atoms): 21 s on one shared H100.", "rev-vdW-DF2 force constants of an adsorbate by finite differences in our DFT code, 7 runs (135 atoms): 1,292 to 2,547 s each on 16 vCPUs (AMD EPYC, Intel Xeon)."]}